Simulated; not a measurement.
{"formula": "BaLa2In2S7", "space_group": "Pbam", "property": "relaxed structure and ground state", "method": {"name": "r²SCAN+D4", "program": "dft", "in_general": "The crystal is relaxed with density functional theory in a plane-wave PAW code, using r²SCAN+D4, with spin. That is r²SCAN, a meta-GGA functional, with the D4 correction for dispersion forces. DFT starts from a learned potential's guess (PET-MAD or PET-OMat) where that lies near the starting structure, and from the starting structure too where the guess goes far. A few collinear magnetic orders are tried wherever a moment survives, and the relaxation keeps the starting symmetry unless such an order lowers it. All this is at 0 K, for perfectly ordered crystals, without zero-point energy, spin–orbit coupling or a Hubbard U. D4 adds an attraction between pairs of atoms, whose strength goes by their elements, their numbers of neighbours and their estimated charges, and a term for triples. For many elements the pairs' strength can change abruptly with the number of neighbours, which put steps of up to 40 meV per atom in the energies of their measured crystals as we scaled the cells. Such steps turned up with Be, Na, Mg, K, Ca, Cr, Mn, Fe, Co, Ni, Rb, Sr, Tc, Ru, Pd, In, Sn, Cs, Ba, Eu, Re, Os, Tl and Pb, though seldom with some of them. Smaller ones, of up to about 7 meV per atom, also turned up with some of the other elements, most often Mo and W."}, "notes": ["The dispersion term of r²SCAN+D4 can change abruptly with an atom's number of neighbours. As we scaled measured crystals' cells, this put steps of up to 8 meV per atom in the energies of some with In, and of up to 10 meV per atom in the energies of some with Ba. We didn't check this crystal or its elements' references for such a step. One could make its cell and energy wrong."], "values": {"volume_Å3_per_atom": 24.57, "density_g_per_cm3": 4.9, "formation_energy_eV_per_atom": -1.855, "band_gap_eV": 1.75, "least_direct_gap_eV": 1.75, "magnetic_order": "none"}, "structure": {"cell": {"a": 11.618, "b": 12.443, "c": 4.079}, "sites": [["Ba", "2a", 0, 0, 0], ["La", "4g", 0.1198, 0.355, 0], ["In", "4h", 0.2088, 0.6212, 0.5], ["S", "2d", 0, 0.5, 0.5], ["S", "4g", 0.1401, 0.7147, 0], ["S", "4h", 0.0852, 0.1941, 0.5], ["S", "4h", 0.213, 0.9367, 0.5]], "relaxed_in": "r²SCAN+D4", "starting_structure": "a calculated one from the Open Quantum Materials Database", "before_relaxation": {"space_group": "Pbam", "cell": {"a": 11.69, "b": 12.489, "c": 4.09}, "sites": [["Ba", "2a", 0, 0, 0], ["La", "4g", 0.1188, 0.3562, 0], ["In", "4h", 0.2098, 0.622, 0.5], ["S", "2d", 0, 0.5, 0.5], ["S", "4g", 0.1402, 0.7166, 0], ["S", "4h", 0.0841, 0.1959, 0.5], ["S", "4h", 0.2139, 0.9366, 0.5]]}}, "notes_on_the_results": {"notes": ["Relaxed BaLa₂In₂S₇: space group Pbam, 24 atoms in the primitive cell, 24.57 Å³ per atom, 4.90 g/cm³", "Neighbours: Ba has 10 S (4 at 3.30, 4 at 3.31 and 2 at 3.90 Å). La has 8 S at 2.89 to 3.29 Å. In has 5 S at 2.47 to 2.86 Å. S1 has 2 In at 2.86 Å and 4 La at 3.06 Å. S2 has 2 In at 2.48 Å (111° apart), 2 La at 3.14 and 3.29 Å and 1 Ba at 3.90 Å. S3 and S4 have 1 In at 2.47 to 2.56 Å, 2 La at 2.89 to 2.99 Å and 2 Ba at 3.30 to 3.31 Å.", "Formation energy: −1.855 eV per atom, from bcc Ba (space group Im-3m), double hcp La (space group P6_3/mmc), fcc In (space group Fm-3m, not its usual form) and orthorhombic S₈ (space group Fddd).", "Magnetism: no moments survive from a start with parallel spins.", "Band gap (r²SCAN+D4): 1.75 eV, direct, at Γ."]}, "run_times": {"this_calculation": ["The learned potential PET-MAD, first guess at the structure, which DFT may not use (24 atoms): 12 s on 4 vCPUs (AMD EPYC).", "r²SCAN+D4 single point (24 atoms, 20 k-points, spin-polarised): 41 s on 4 vCPUs (Intel Xeon).", "r²SCAN+D4 single point (24 atoms, 84 k-points): 12 s on 16 vCPUs (AMD EPYC).", "r²SCAN+D4 relaxation (24 atoms, 20 k-points, 6 steps): 12 s on 16 vCPUs (Intel Xeon).", "r²SCAN+D4 single point with band energies (24 atoms, 20 k-points, bands at 54 k-points): 19 s on 16 vCPUs (Intel Xeon).", "r²SCAN+D4 single point with band energies (24 atoms, 20 k-points, bands at 4 k-points): 22 s on 4 vCPUs (Intel Xeon).", "Together these used 16 vCPU-minutes."]}}